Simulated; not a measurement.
{"formula": "C6H4F2O", "space_group": "P2_12_12_1", "property": "refractive index and optical absorption", "method": {"name": "r²SCAN+rVV10 by independent particles, moved to HSE06's gap, without excitons, local fields, phonons or spin–orbit coupling", "program": "dft", "known_error": "In our tests on three crystals of molecules or rare-gas atoms the refractive index was 6 to 9% too high, partly because their relaxed cells are denser than the measured ones."}, "notes": ["Local fields, which are strong in a molecule or a molecular ion, would lower the index most along its bonds, and can halve the birefringence, though they hardly changed a carbonate's.", "The onsets rest on HSE06's gap, which is too narrow in such crystals, and leave out excitons, which lower a real edge and so take back much of that error, or reverse it. In our two tests, that gap lay 0.3 and 0.4 eV above the measured edge of absorption.", "The remaining notes are on the crystal's structure and ground state.", "In a crystal of molecules, the gap in r²SCAN+rVV10 was typically 35 to 45% narrower than by G₀W₀ in our tests."], "values": {"refractive_index_at_long_wavelengths": 1.71, "electronic_permittivity": 2.93, "refractive_index_at_589_nm": 1.75, "refractive_index_at_589_nm_by_polarisation": {"along a": 1.73, "along b": 1.85, "along c": 1.66}, "birefringence_at_long_wavelengths": 0.169, "birefringence_at_589_nm": 0.188, "abbe_number": 25, "onset_of_direct_absorption_at_1_per_μm_eV": 5.43, "onset_above_band_gap_eV": 0.08, "onset_of_direct_absorption_at_10_per_μm_eV": 5.45, "direct_absorption_at_589_nm_per_μm": 0, "efficiency_of_an_ideal_solar_cell_0.5_μm_thick_by_direct_absorption_percent": 0.0}, "structure": {"cell": {"a": 4.859, "b": 10.002, "c": 10.41}, "sites": [["C", "4a", 0.0659, 0.0658, 0.4296], ["C", "4a", 0.0816, 0.8133, 0.314], ["C", "4a", 0.1237, 0.4668, 0.0391], ["C", "4a", 0.1204, 0.3417, 0.0953], ["C", "4a", 0.2252, 0.0907, 0.7796], ["C", "4a", 0.2382, 0.9669, 0.8374], ["H", "4a", 0.0914, 0.7147, 0.2717], ["H", "4a", 0.0652, 0.111, 0.71], ["H", "4a", 0.2259, 0.2348, 0.4831], ["H", "4a", 0.2727, 0.2684, 0.0673], ["O", "4a", 0.0486, 0.1875, 0.4865], ["F", "4a", 0.0532, 0.8712, 0.8064], ["F", "4a", 0.1832, 0.5016, 0.4509]], "relaxed_in": "r²SCAN+rVV10", "starting_structure": "a measured one from the Crystallography Open Database"}, "ground_state": {"method": "r²SCAN+rVV10", "program": "dft", "energy_above_hull_meV_per_atom": 311, "magnetic_order": "none"}, "notes_on_the_results": {"notes": ["Every transition is moved up by 0.85 eV, which makes the least direct gap 5.43 eV, as in HSE06. The band gap in HSE06 is 5.34 eV, and without phonons nothing is absorbed between the two.", "The transition across r²SCAN+rVV10's least direct gap, at Γ, is weak: its Kane energy 2|p|²/m is 0.30 eV, as a mean over polarisations (0.00 along a, 0.89 along b and 0.00 along c). The first transition at that point whose mean Kane energy is 1 eV or more lies 0.22 eV higher. But absorption is strong just above that gap, so the transition across the least direct gap doesn't describe the edge.", "Up to 12 eV, the mean ε₂, smoothed by 0.1 eV, has peaks of 7.6 at 5.8 eV and 0.50 at 8.9 eV.", "The remaining notes are on the crystal's structure and ground state.", "Its volume ends 8% smaller than in the measured structure from which it began. The calculation leaves out thermal and zero-point expansion."]}, "run_times": {"this_property": ["HSE06 single point with band energies (52 atoms, 12 k-points, bands at 5 k-points): 71 s on 16 vCPUs (Intel Xeon).", "r²SCAN+rVV10 single point with independent-particle optics (52 atoms, 32 k-points, 220 bands, k·p interpolation between the k-points): 27 s on 16 vCPUs (Intel Xeon).", "r²SCAN+rVV10 single point with independent-particle optics (52 atoms, 32 k-points, 1 k-point for the optics, 84 empty bands): 29 s on 16 vCPUs (Intel Xeon).", "Together these used 34 vCPU-minutes."]}}